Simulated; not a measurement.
{"formula": "ErNi4Au", "space_group": "F-43m", "property": "surface energy and work function", "of": {"face": "(1 0 0)", "termination": "half a plane of Au, with 2 Ni at 0.87 Å beneath it as cut"}, "method": {"name": "r²SCAN on a slab", "program": "our DFT code", "known_error": "In our r²SCAN tests on four faces of Fe and Ni, work functions were 0.25 to 1.0 eV too low, and Fe's mean surface energy matched measurement; other magnets' are untested."}, "notes": ["The slab was started in the crystal's magnetic order, and no other was tried at the face.", "The surface stress is rough: in our test on one face of a metal, it went from 0.8 to 1.9 N/m with the mesh and the thickness.", "The moments are sizes, for each element's outermost atoms, however deep those lie. Each is within a sphere whose radius is about 0.4 of its atom's shortest bond, so a change in that bond at the face changes the value by that alone.", "The cut leaves half of one plane on each side, and a face that ends in a whole plane can have very different values.", "The cut breaks 25.3 Ni–Au (2.85 Å), 16.9 Er–Ni (2.85 Å), 16.9 Ni–Ni (2.45 Å) and 8.4 Er–Au (2.98 Å) bonds per nm², for the two new faces together.", "The slab is bare and stoichiometric. A learned potential (PET-OMat) chose its cut and starting positions, from which r²SCAN relaxed it. A reconstruction may have been missed, and no other thickness was tried.", "The values leave out spin–orbit coupling.", "The remaining notes are on the crystal's structure and ground state.", "Er is calculated as trivalent, with its 4f electrons held in the core, so their moment and levels are left out. Its PAW file is pslibrary's, regenerated with an added f projector that was set by agreement with VASP.", "The ground state's values with spin–orbit coupling are our DFT code's without it, plus the changes that VASP finds in r²SCAN, since our DFT code can't add it with our PAW files that hold 4f electrons in the core."], "caution": "The crystal's structure or ground state is in some doubt; see the notes after the results.", "structure": {"cell": {"a": 6.881}, "sites": [["Er", "4a", 0, 0, 0], ["Ni", "16e", 0.6242, 0.6242, 0.6242], ["Au", "4c", 0.25, 0.25, 0.25]], "relaxed_in": "r²SCAN", "starting_structure": "a calculated one from the Materials Project", "slab": {"atoms": 36, "thickness_A": 10.3, "surface_cell": {"a": 6.88, "b": 6.88, "gamma": 90.0}}}, "values": {"surface_energy_J_per_m2": 2.01, "work_function_eV": 4.7, "tensile_surface_stress_averaged_over_directions_N_per_m": 1.3, "outer_atoms_move_out_from_slab_middle_A": {"Au": -0.22}, "moment_within_spheres_of_topmost_atoms_μB": {"Ni": 0.53}, "their_moment_within_spheres_in_the_crystal_μB": {"Ni": 0.4}}, "ground_state": {"method": "r²SCAN", "program": "our DFT code", "energy_above_hull_meV_per_atom": 12, "magnetic_order_without_4f_moments": "ferromagnetic"}, "notes_on_the_results": {"notes": ["Another cut of this face gives 2.07 J/m², as the mean of its two sides.", "The remaining notes are on the crystal's structure and ground state.", "DFT often gives a metal weak moments, outside its 4f shells, that the real one lacks, so this one's may not be real. In the real crystal, ordered 4f spins can induce such weak moments, and set their order."]}, "run_times": {"this_property": ["The learned potential PET-OMat, first guess at the structure, which DFT may not use (6 atoms): 7 s on 4 vCPUs (Intel Xeon).", "The learned potential PET-OMat, screening and relaxations of candidate slabs, 3 runs (at most 96 atoms): from 43 s (1 face) to 2.7 min (7 faces) on 16 vCPUs (AMD EPYC), summing to 4.2 min.", "Our DFT code, r²SCAN relaxation in a fixed cell, 5 runs (spin-polarised, cell with vacuum): from 40 s (18 atoms, 64 k-points, 4 steps) to 6.2 min (30 atoms, 48 k-points, 4 steps) on 16 vCPUs (Intel Xeon), summing to 15 min.", "Our DFT code, r²SCAN single point, 7 runs (spin-polarised): from 67 s (18 atoms, 144 k-points, cell with vacuum) to 5.8 min (30 atoms, 96 k-points, cell with vacuum) on 16 vCPUs, summing to 21 min.", "Our DFT code, r²SCAN single point, 2 runs (6 atoms, spin-polarised): 85 s (2,736 k-points) and 4.7 min (2,448 k-points) on 4 vCPUs.", "Together these used 11 vCPU-hours.", "These runs were for 5 cuts of its faces together."]}}